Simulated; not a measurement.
{"formula": "C14H10CoN6O4", "space_group": "Cc", "property": "relaxed structure and formation energy", "method": {"name": "r²SCAN+rVV10", "program": "dft", "known_error": "On molecular and organic crystals with hydrogen in our tests, none with a Hubbard U, it put 14 formation energies 0.1 eV per atom below their measured enthalpies, and made volumes 5% too small, on average. Its competing phases and elements may have used any of our builds. Put on one zero, their energies agreed within 0.13 meV per atom in nine of ten, but about one magnetic run in fifty ended in another state."}, "notes": ["The hull is built from a list of measured and predicted phases of these elements, in the same method. Most of those were relaxed by a learned potential and then loosely by DFT, which in a few left the potential's cell as it was.", "In our tests the cohesive energies of 22 transition metals missed by 0.4 eV per atom on average, and a compound carries its elements' errors in proportion.", "The formation energy leaves out zero-point energy, which matters with so much hydrogen, and in our tests those of compounds rich in N–H bonds lay 0.06 to 0.19 eV per atom below their measured enthalpies.", "An organic compound can lie far above the hull and still keep, since its bonds change only over high barriers.", "The groups are judged by their atoms' distances, and leave out bonds to metals.", "A label such as C1 counts that element's sites, in the structure's order.", "The formation energy is relative to ferromagnetic fcc Co (lower in r²SCAN+rVV10 than its usual form), graphite, O₂ molecules, N₂ molecules and H₂ molecules.", "Our list of phases has no other structure of this formula, so none was compared.", "Without a U, the gap in r²SCAN+rVV10 of a compound with moments on an open d shell can be several times too narrow.", "r²SCAN+rVV10 can choose the wrong magnetic order, or give one to a crystal that really has none."], "values": {"formation_energy_eV_per_atom": -0.196, "energy_above_hull_meV_per_atom": 239, "cohesive_energy_eV_per_atom": 5.24, "band_gap_eV": 1.71, "gap_is_direct": true, "least_direct_gap_eV": 1.71, "density_g_per_cm3": 1.7, "volume_Å3_per_atom": 10.74, "magnetic_order": "antiferromagnetic", "kind_of_order_is_decided_in_this_method": true, "net_moment_μB_per_formula_unit": 0.0, "covalent_groups_of_non_metals_per_formula_unit": {"C6H5N3": 2, "C2O4": 1}, "dimensions_of_bonding": 1, "is_polar": true, "nearest_neighbours_Å": {"N–H": 1.03, "C–H": 1.08, "C–O": 1.25, "N–N": 1.3, "C–N": 1.36, "Co–N": 2.06}, "neighbours": {"Co": "2 N at 2.06 and 2.07 Å and 4 O at 2.08 to 2.15 Å [CoN₂O₄ octahedron, angles 78 to 102°]", "C1, C3, C4, C6, C8, C9, C11 and C14": "1 H at 1.08 Å and 2 C at 1.38 to 1.41 Å (C–C–C 116 to 122°)", "C2 and C13": "2 O at 1.25 to 1.26 Å (125 to 127° apart) and 1 C at 1.54 Å", "C5, C7, C10 and C12": "1 N at 1.36 to 1.37 Å and 2 C at 1.40 to 1.41 Å", "O1, O2, O3 and O4": "1 C at 1.25 to 1.26 Å and 1 Co at 2.08 to 2.15 Å (C–O–Co 113 to 115°)", "N1 and N6": "1 N at 1.30 to 1.31 Å, 1 C at 1.37 Å (N–N–C 109°) and 1 Co at 2.06 to 2.07 Å", "N2 and N5": "2 N at 1.30 to 1.33 Å (109° apart)", "N3 and N4": "1 H at 1.03 to 1.04 Å, 1 N at 1.33 Å and 1 C at 1.36 Å (N–N–C 111°)", "H1, H2, H3, H4, H6, H7, H9 and H10": "1 C at 1.08 Å", "H5 and H8": "1 N at 1.03 to 1.04 Å, facing 1 O at 1.78 to 1.80 Å (N–H···O 173 to 174°)"}, "lowest_mixture_of_other_formulas": [{"formula": "NH4CH2O2N", "space_group": "Ibam", "share_of_atoms": 0.419, "formation_energy_eV_per_atom": -0.731, "structure_is_from": "the Materials Project"}, {"formula": "C", "share_of_atoms": 0.333}, {"formula": "C3H6N6", "space_group": "P2_1/c", "share_of_atoms": 0.143, "formation_energy_eV_per_atom": -0.23}, {"formula": "Co3O4", "space_group": "Fd-3m", "share_of_atoms": 0.067, "formation_energy_eV_per_atom": -1.409, "structure_is_from": "the Materials Project"}, {"formula": "N2", "space_group": "P4_2/mnm", "share_of_atoms": 0.038, "formation_energy_eV_per_atom": -0.047, "structure_is_from": "the Materials Project"}], "energy_above_that_mixture_meV_per_atom": 239}, "structure": {"cell": {"a": 14.341, "b": 12.192, "c": 9.085, "beta": 108.8}, "sites": [["Co", "4a", -0.0012, 0.1268, -0.0009], ["C", "4a", 0.0039, 0.3981, 0.1941], ["C", "4a", 0.0419, 0.0397, 0.3075], ["C", "4a", 0.0841, 0.2451, 0.6833], ["C", "4a", 0.1245, 0.2972, 0.5836], ["C", "4a", 0.1321, 0.2595, 0.8426], ["C", "4a", 0.2095, 0.3633, 0.6383], ["C", "4a", 0.218, 0.3237, 0.8963], ["C", "4a", 0.2581, 0.3778, 0.7951], ["C", "4a", 0.3194, 0.014, 0.0887], ["C", "4a", 0.3309, 0.0905, 0.5336], ["C", "4a", 0.4021, 0.0579, 0.197], ["C", "4a", 0.4207, 0.1476, 0.5852], ["C", "4a", 0.4483, 0.4814, 0.2056], ["C", "4a", 0.4925, -0.0009, 0.7492], ["O", "4a", 0.0772, 0.0096, 0.4454], ["O", "4a", 0.0757, 0.1136, 0.241], ["O", "4a", 0.4116, 0.4886, 0.5678], ["O", "4a", 0.4152, 0.4057, 0.2701], ["N", "4a", 0.1111, 0.2227, 0.9713], ["N", "4a", 0.1781, 0.2589, 0.0962], ["N", "4a", 0.2424, 0.3191, 0.054], ["N", "4a", 0.27, 0.1593, 0.4276], ["N", "4a", 0.3159, 0.2512, 0.4139], ["N", "4a", 0.4066, 0.2461, 0.5081], ["H", "4a", 0.0176, 0.1969, 0.6397], ["H", "4a", 0.0547, 0.4605, 0.8346], ["H", "4a", 0.0736, 0.3549, 0.2306], ["H", "4a", 0.0893, 0.2876, 0.4597], ["H", "4a", 0.1978, 0.1479, 0.3577], ["H", "4a", 0.238, 0.403, 0.5549], ["H", "4a", 0.2495, 0.0565, 0.0497], ["H", "4a", 0.3023, 0.3519, 0.1392], ["H", "4a", 0.3222, 0.4296, 0.8391], ["H", "4a", 0.3978, 0.1391, 0.2429]], "relaxed_in": "r²SCAN+rVV10", "before_relaxation": {"source": "a measured one from the Crystallography Open Database", "space_group": "Cc", "cell": {"a": 14.436, "b": 12.353, "c": 9.245, "beta": 109.25}, "sites": [["Co", "4a", 0, 0.121, 0], ["C", "4a", 0.0043, 0.3929, 0.1935], ["C", "4a", 0.0412, 0.0397, 0.3038], ["C", "4a", 0.0838, 0.2467, 0.6859], ["C", "4a", 0.1252, 0.2987, 0.5911], ["C", "4a", 0.1322, 0.2608, 0.8443], ["C", "4a", 0.2089, 0.3627, 0.6456], ["C", "4a", 0.217, 0.3227, 0.8967], ["C", "4a", 0.2582, 0.377, 0.8012], ["C", "4a", 0.3208, 0.0069, 0.0909], ["C", "4a", 0.3321, 0.0954, 0.534], ["C", "4a", 0.4019, 0.0481, 0.1988], ["C", "4a", 0.4203, 0.1518, 0.5832], ["C", "4a", 0.4492, 0.481, 0.204], ["C", "4a", 0.4911, 0.0079, 0.7494], ["O", "4a", 0.0753, 0.0127, 0.4412], ["O", "4a", 0.0769, 0.1112, 0.2397], ["O", "4a", 0.4117, 0.4911, 0.5662], ["O", "4a", 0.4161, 0.4067, 0.2688], ["N", "4a", 0.1105, 0.2212, 0.9702], ["N", "4a", 0.1778, 0.2559, 0.0961], ["N", "4a", 0.2415, 0.3167, 0.0542], ["N", "4a", 0.2708, 0.1624, 0.4274], ["N", "4a", 0.3167, 0.2534, 0.4103], ["N", "4a", 0.4073, 0.249, 0.5057], ["H", "4a", 0.0262, 0.2039, 0.6472], ["H", "4a", 0.0449, 0.4755, 0.8261], ["H", "4a", 0.0656, 0.3565, 0.2266], ["H", "4a", 0.0955, 0.2906, 0.4835], ["H", "4a", 0.2089, 0.1477, 0.3764], ["H", "4a", 0.2331, 0.3979, 0.5739], ["H", "4a", 0.2604, 0.0451, 0.0564], ["H", "4a", 0.2927, 0.349, 0.1191], ["H", "4a", 0.3155, 0.4204, 0.8392], ["H", "4a", 0.3978, 0.1172, 0.2411]]}}, "measured": ["Measured at 173 K: a = 14.436 Å, b = 12.353 Å, c = 9.245 Å and β = 109.25° (Keene et al., Dalton transactions, 2010; COD 7025384). The relaxed volume is 3.4% smaller. In the measured cell, the relaxed fractional coordinates put every atom but H within 0.13 Å of its measured place, and every H within 0.28 Å. A measured place of H is often rough, above all where it was found with X-rays, which hardly see H and put it too near the atom that it is bonded to."], "notes_on_the_results": {"notes": ["DFT reaches this structure both by itself and after a learned potential has taken the relaxation's first steps. No distortion of lower symmetry was looked for, except any that an order of spins or orbitals brings, so the crystal may be unstable against one.", "The strongest bonds, judged by their lengths, form chains, and the shortest contact between those is O–H at 1.78 Å. Between atoms other than H it is O–N at 2.81 Å.", "The band gap is direct, at the zone-boundary point k = (0, 0, 0.5). The valence bands are as high at the zone-boundary point k = (0.5, 0.5, −0.5), to within 0.01 eV. The conduction bands are as low at the zone-boundary point k = (0.5, 0.5, −0.5), to within 0.01 eV. Here k is in the reciprocal axes of the conventional cell."]}, "run_times": {"relaxation_and_ground_state": ["The learned potential PET-OMat, first guess at the structure, which DFT may not use (70 atoms): 51 s on 4 vCPUs (AMD EPYC).", "r²SCAN+rVV10 single point, 14 runs: from 12 s (70 atoms, 12 k-points, light settings) to 51 s (140 atoms, 9 k-points, spin-polarised, light settings) on 16 vCPUs (AMD EPYC), summing to 7.7 min.", "r²SCAN+rVV10 relaxation, 5 runs (70 atoms, spin-polarised): from 33 s (12 k-points, 2 steps) to 2.3 min (12 k-points, 14 steps) on 16 vCPUs (AMD EPYC), summing to 7.6 min.", "r²SCAN+rVV10 single point with band energies, 2 runs (70 atoms, 48 k-points, spin-polarised): 4.7 min (bands at 81 k-points) and 5.2 min (bands at 97 k-points) on 16 vCPUs (AMD EPYC).", "Together these used 6.8 vCPU-hours."]}}